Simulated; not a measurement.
{"material": "amorphous SiO₂/largely crystalline HfO₂ with an oxide layer of W, at 3.6×10¹⁴ cations/cm²", "family": "thinner and thicker dipole layers between amorphous silica and largely crystalline hafnia", "design": {"dopant": "W", "codopant": null, "share": 50, "cations": 4}, "added_cations_1e14_per_cm2": {"W": 3.63}, "method": "Learned potentials made this structure. NEP89 quenched the two films, and PET-MAD relaxed them, and then, with every mass set to 25 u, melted the middle of the stack at 5000 K, held it at 3200 K for 4.5 ps, cooled it to 1400 K in 9 ps and then to 100 K, and relaxed it. r²SCAN at 500 eV (PAW, Γ point, dipole correction) then relaxed it for up to 12 steps, towards 0.12 eV/Å. Atoms tagged 0 stayed where the potentials put them, and those tagged 2 moved as one body. The undoped stacks' and crystalline oxides' values were calculated beforehand in the DFT code, with the same PAW files. A threshold shift is the vacuum step of a blank, which is the same stack with a layer of HfO₂, less this stack's. The blank's layer has as many cations as this one. What HSE06 adds to the blank is taken from a blank with eight. No cell was tested for whether bonds still join the silica to the hafnia.", "check_against_measurements": "At this dose the method failed its check. With La, Al and Y, mean shifts from the blank were 0.165 V off, where predicting no shift gives 0.166, though the three came out in the measured order. From the stack with no layer, which wasn't the check's zero, they were 0.05 V off. The measured values were interpolated or scaled from other doses, and the other elements and quantities are unchecked at this one. No measured shift was compared for W.", "limits": "There is no silicon channel, gate metal or fixed charge, and the layer was put at the interface by hand. The potentials have no explicit long-range electrostatics. PET-MAD's energies favour large dipoles more than r²SCAN's do, so it probably exaggerates differences between layers. The slab's free faces can set its gap. The melt's height is fixed by an assumed volume for each oxide, which the added thickness mostly repeats.", "note": "This is one small glass. Its step scatters from glass to glass by 0.6 to 1.2 V, depending on the layer, so only the mean of many is a prediction. A state's shares are as the DFT code divides it among the atoms, and another division would give other shares.", "zero_of_the_shifts": "The blank only adds HfO₂ to HfO₂, which should shift nothing, yet its vacuum step lies 0.21 ± 0.05 V from that of the stack with no layer, for an unknown cause. So the zero of these shifts is unsure by about that much, and those from the blank were mostly more negative than the measured ones. This layer's mean shift is negative from the blank and positive from the stack with no layer, so the calculation doesn't show which way it moves a threshold.", "threshold_shift_of_all_cells_V": {"mean": -0.189, "standard_error": 0.075, "cells": 126, "mean_from_the_stack_with_no_layer": 0.023}, "r2SCAN": {"vacuum_step_hafnia_less_silica_eV": -1.849, "slab_gap_eV": 3.387, "highest_filled_state_shares": {"O": 0.96, "Si": 0.0, "Hf": 0.04, "W": 0.0}, "lowest_empty_state_shares": {"O": 0.41, "Si": 0.0, "Hf": 0.07, "W": 0.52}, "threshold_shift_V": 0.251, "largest_force_left_eV_per_angstrom": 0.107, "dopants": {"W": {"effective_coordination_number": 4.51, "oxygen_bond_angstrom": 1.84, "share_of_its_oxygens_on_Si": 0.2, "share_of_its_oxygens_on_Hf": 0.8}}, "Si_O_Si_bridges": 44, "oxygens_on_one_Si": 8, "O_O_bonds": 0}, "structure_from_the_learned_potentials": {"cell_angstrom": [10.5, 10.5, 29.0], "elements": "O O Si O O Si O Si Si O O O Si O O O O O O O O O O Si O O O O O Si Si O Si Si O O O O Si O O O O Si Si O Si Si Si O O Si Si O Si O O O Si O O O Si O Si O O Si O O O Si O O Hf O O O Hf O Hf O O O O O O Hf O O Hf O O O O O Hf O Hf O Hf O Hf O Hf Hf O Hf Hf Hf O Hf O O Hf O O Hf O Hf O Hf O O O O O O O O Hf Hf O Hf O O O O Hf O Hf O O O O O O O O O O W W O W O O O W O", "tags": "1011100100000111101111000110011001011110001000101000001011010010000110101212212112111221121111211222112222122221212121221122122111121112222112121111111111111111", "positions_angstrom": [[6.466, 7.163, 11.256], [4.267, 9.809, 8.926], [2.011, 1.192, 11.903], [10.089, 3.12, 13.873], [0.365, 1.307, 12.104], [1.011, 0.326, 6.879], [6.202, 9.382, 7.006], [6.866, 0.042, 11.934], [4.406, 6.244, 7.348], [1.91, 1.123, 5.778], [3.037, 5.492, 7.738], [6.726, 3.792, 5.318], [10.164, 8.204, 6.766], [1.186, 6.566, 10.059], [7.531, 0.81, 13.266], [2.7, 0.188, 12.965], [8.465, 2.796, 11.819], [7.624, 4.59, 7.736], [2.162, 8.87, 10.317], [4.65, 7.919, 13.324], [2.532, 2.727, 11.968], [2.489, 0.841, 10.392], [8.337, 10.475, 7.996], [10.288, 6.881, 9.308], [7.386, 8.302, 9.045], [2.106, 3.966, 9.543], [7.823, 9.32, 11.47], [5.408, 3.419, 7.6], [9.9, 5.67, 8.302], [2.229, 7.421, 10.98], [5.043, 6.978, 11.998], [10.489, 1.35, 7.584], [3.357, 1.663, 6.304], [1.826, 3.933, 11.132], [8.288, 2.269, 6.665], [0.222, 3.799, 11.32], [4.517, 4.644, 15.679], [0.343, 5.612, 13.94], [7.719, 7.959, 10.579], [9.252, 4.658, 5.814], [2.946, 2.609, 7.585], [0.332, 9.541, 6.153], [5.118, 5.645, 12.949], [2.288, 4.052, 7.914], [7.985, 3.82, 6.346], [8.599, 2.178, 9.3], [7.577, 2.506, 10.493], [4.647, 9.438, 7.385], [2.74, 10.077, 9.453], [0.233, 6.815, 6.131], [1.908, 10.267, 8.103], [6.268, 4.406, 8.589], [8.918, 1.454, 7.903], [4.84, 5.424, 5.982], [10.456, 4.339, 14.908], [10.433, 8.205, 8.38], [1.674, 7.528, 12.518], [6.598, 3.738, 10.027], [7.622, 9.087, 7.66], [9.125, 7.133, 10.46], [4.16, 0.255, 6.532], [5.475, 5.844, 8.556], [10.024, 2.717, 12.304], [4.175, 7.852, 7.138], [10.364, 5.351, 6.77], [8.543, 8.26, 6.607], [1.026, 4.237, 6.913], [1.745, 6.089, 13.302], [3.828, 7.036, 10.932], [4.233, 2.712, 5.388], [6.746, 1.145, 10.752], [5.255, 3.833, 6.003], [2.854, 6.114, 14.454], [6.687, 0.736, 23.621], [6.526, 2.359, 19.516], [6.69, 4.235, 23.631], [1.436, 0.734, 23.622], [8.025, 1.012, 19.261], [2.732, 9.476, 23.253], [6.758, 9.151, 14.922], [6.698, 6.038, 19.567], [9.457, 2.484, 21.862], [5.595, 0.639, 19.986], [5.38, 10.189, 12.418], [5.777, 4.229, 20.08], [9.129, 7.736, 23.674], [6.735, 5.982, 21.67], [1.429, 2.48, 19.588], [0.397, 4.204, 20.068], [6.732, 9.486, 21.664], [1.726, 5.815, 19.38], [2.621, 0.786, 19.378], [5.817, 6.156, 17.79], [5.516, 7.825, 19.87], [6.736, 2.492, 21.668], [8.004, 7.605, 19.916], [7.378, 4.747, 16.604], [1.484, 5.98, 21.67], [2.734, 2.48, 23.256], [6.688, 7.737, 23.623], [9.44, 7.261, 18.449], [8.672, 7.722, 16.482], [7.983, 9.482, 23.248], [4.204, 9.478, 21.862], [0.07, 0.734, 22.148], [7.984, 2.482, 23.252], [6.846, 3.219, 17.788], [7.984, 5.982, 23.255], [2.733, 5.977, 23.257], [0.069, 7.732, 22.149], [3.877, 7.73, 23.68], [7.057, 9.48, 19.606], [3.882, 4.228, 23.682], [8.834, 9.295, 18.457], [5.318, 7.73, 22.152], [0.338, 7.82, 19.972], [4.206, 5.98, 21.869], [4.165, 9.866, 13.959], [1.436, 7.729, 23.625], [0.073, 4.233, 22.152], [3.405, 2.072, 17.046], [1.894, 9.274, 19.616], [9.128, 0.73, 23.673], [9.455, 9.484, 21.856], [3.082, 6.02, 17.646], [3.876, 0.724, 23.675], [1.486, 2.49, 21.669], [2.745, 10.343, 15.662], [0.108, 0.831, 20.026], [5.124, 0.929, 14.914], [4.353, 7.564, 17.972], [5.323, 4.232, 22.156], [0.481, 6.146, 17.979], [9.723, 0.567, 18.188], [0.904, 9.786, 17.881], [4.209, 2.482, 21.868], [1.482, 9.481, 21.666], [9.132, 4.231, 23.676], [5.318, 0.73, 22.15], [9.213, 4.646, 15.877], [2.925, 4.16, 16.803], [1.439, 4.232, 23.63], [0.882, 1.754, 17.642], [9.456, 5.983, 21.866], [4.468, 7.7, 15.848], [7.062, 3.214, 15.157], [5.531, 2.818, 12.861], [6.551, 6.064, 15.199], [8.271, 5.567, 18.372], [2.622, 3.93, 18.851], [2.278, 5.195, 12.037], [2.507, 0.514, 17.288], [7.657, 9.21, 16.387], [6.305, 9.156, 17.673], [4.806, 6.233, 14.739], [8.592, 0.271, 16.358], [3.45, 9.507, 17.985], [2.911, 7.563, 19.581], [6.35, 1.993, 14.096], [1.305, 3.982, 15.76]]}, "structure_after_r2SCAN": {"cell_angstrom": [10.5, 10.5, 29.0], "elements": "O O Si O O Si O Si Si O O O Si O O O O O O O O O O Si O O O O O Si Si O Si Si O O O O Si O O O O Si Si O Si Si Si O O Si Si O Si O O O Si O O O Si O Si O O Si O O O Si O O Hf O O O Hf O Hf O O O O O O Hf O O Hf O O O O O Hf O Hf O Hf O Hf O Hf Hf O Hf Hf Hf O Hf O O Hf O O Hf O Hf O Hf O O O O O O O O Hf Hf O Hf O O O O Hf O Hf O O O O O O O O O O W W O W O O O W O", "tags": "1011100100000111101111000110011001011110001000101000001011010010000110101212212112111221121111211222112222122221212121221122122111121112222112121111111111111111", "positions_angstrom": [[6.487, 7.081, 11.174], [4.267, 9.809, 8.926], [1.983, 1.193, 11.846], [10.073, 3.118, 13.789], [0.332, 1.306, 12.004], [1.011, 0.326, 6.879], [6.202, 9.382, 7.006], [6.836, 0.006, 11.863], [4.406, 6.244, 7.348], [1.91, 1.123, 5.778], [3.037, 5.492, 7.738], [6.726, 3.792, 5.318], [10.164, 8.204, 6.766], [1.174, 6.598, 10.086], [7.515, 0.799, 13.165], [2.683, 0.16, 12.865], [8.431, 2.798, 11.781], [7.624, 4.59, 7.736], [2.187, 8.907, 10.371], [4.634, 7.84, 13.141], [2.481, 2.73, 11.978], [2.496, 0.89, 10.337], [8.337, 10.475, 7.996], [10.288, 6.881, 9.308], [7.386, 8.302, 9.045], [2.101, 3.968, 9.535], [7.807, 9.282, 11.45], [5.408, 3.419, 7.6], [9.9, 5.67, 8.302], [2.255, 7.428, 10.974], [5.036, 6.892, 11.829], [10.489, 1.35, 7.584], [3.357, 1.663, 6.304], [1.807, 3.931, 11.114], [8.288, 2.269, 6.665], [0.199, 3.822, 11.274], [4.799, 4.71, 15.594], [0.344, 5.642, 13.852], [7.73, 7.928, 10.558], [9.252, 4.658, 5.814], [2.946, 2.609, 7.585], [0.332, 9.541, 6.153], [5.087, 5.572, 12.803], [2.288, 4.052, 7.914], [7.985, 3.82, 6.346], [8.599, 2.178, 9.3], [7.548, 2.486, 10.464], [4.647, 9.438, 7.385], [2.744, 10.09, 9.45], [0.233, 6.815, 6.131], [1.908, 10.267, 8.103], [6.268, 4.406, 8.589], [8.918, 1.454, 7.903], [4.84, 5.424, 5.982], [10.393, 4.365, 14.794], [10.433, 8.205, 8.38], [1.848, 7.512, 12.573], [6.575, 3.729, 10.023], [7.622, 9.087, 7.66], [9.131, 7.111, 10.457], [4.16, 0.255, 6.532], [5.475, 5.844, 8.556], [9.996, 2.716, 12.229], [4.175, 7.852, 7.138], [10.364, 5.351, 6.77], [8.543, 8.26, 6.607], [1.026, 4.237, 6.913], [1.802, 6.038, 13.307], [3.826, 6.976, 10.772], [4.233, 2.712, 5.388], [6.73, 1.111, 10.68], [5.255, 3.833, 6.003], [2.886, 5.858, 14.513], [6.748, 0.783, 23.344], [6.545, 2.384, 19.254], [6.751, 4.282, 23.354], [1.497, 0.781, 23.344], [8.055, 1.053, 18.986], [2.792, 9.523, 22.975], [6.922, 9.074, 14.628], [6.72, 6.083, 19.294], [9.518, 2.531, 21.584], [5.631, 0.665, 19.714], [5.354, 10.149, 12.347], [5.801, 4.277, 19.81], [9.189, 7.783, 23.396], [6.796, 6.029, 21.392], [1.432, 2.575, 19.286], [0.438, 4.28, 19.796], [6.793, 9.532, 21.386], [1.777, 5.903, 19.091], [2.671, 0.907, 19.059], [5.867, 6.273, 17.502], [5.554, 7.891, 19.604], [6.797, 2.539, 21.39], [8.034, 7.64, 19.651], [7.253, 4.777, 16.362], [1.545, 6.027, 21.392], [2.795, 2.526, 22.978], [6.749, 7.784, 23.345], [9.464, 7.261, 18.185], [8.782, 7.732, 16.243], [8.044, 9.529, 22.97], [4.265, 9.525, 21.584], [0.131, 0.78, 21.87], [8.045, 2.529, 22.974], [6.791, 3.237, 17.534], [8.045, 6.03, 22.977], [2.793, 6.024, 22.979], [0.13, 7.78, 21.871], [3.938, 7.777, 23.402], [7.112, 9.517, 19.33], [3.943, 4.275, 23.404], [8.888, 9.322, 18.206], [5.379, 7.777, 21.874], [0.389, 7.852, 19.695], [4.267, 6.027, 21.591], [4.108, 9.777, 13.87], [1.496, 7.776, 23.347], [0.134, 4.28, 21.874], [3.36, 2.176, 16.66], [1.925, 9.359, 19.33], [9.189, 0.777, 23.395], [9.516, 9.531, 21.579], [3.143, 6.144, 17.396], [3.937, 0.772, 23.397], [1.547, 2.536, 21.391], [2.673, 10.342, 15.446], [0.168, 0.873, 19.748], [5.157, 0.758, 14.871], [4.39, 7.704, 17.732], [5.384, 4.279, 21.878], [0.525, 6.189, 17.692], [9.745, 0.598, 17.906], [0.934, 9.839, 17.617], [4.269, 2.529, 21.591], [1.543, 9.528, 21.388], [9.192, 4.278, 23.398], [5.378, 0.777, 21.872], [9.108, 4.693, 15.686], [2.948, 4.358, 16.44], [1.5, 4.279, 23.352], [0.87, 1.806, 17.366], [9.517, 6.03, 21.588], [4.47, 7.831, 15.559], [7.026, 3.19, 14.948], [5.369, 2.668, 12.784], [6.66, 6.238, 14.894], [8.269, 5.569, 18.129], [2.607, 4.005, 18.475], [2.295, 5.189, 12.003], [2.512, 0.631, 17.028], [7.745, 9.205, 16.119], [6.367, 9.187, 17.384], [4.914, 6.289, 14.559], [8.654, 0.282, 16.083], [3.492, 9.601, 17.734], [2.952, 7.656, 19.323], [6.278, 1.907, 13.996], [1.21, 3.99, 15.669]]}, "run_times": ["melt and quench of 2 cells with the learned potential PET-MAD, 64 runs (160 atoms): 2,167 to 4,503 s each on 4 vCPUs (AMD EPYC, Intel Xeon).", "r²SCAN relaxation, 128 runs (160 atoms): 120 to 863 s each on 16 vCPUs (AMD EPYC, Intel Xeon).", "HSE06 single point, 4 runs (160 atoms): 440 to 1,287 s each on 16 vCPUs (AMD EPYC, Intel Xeon)."]}